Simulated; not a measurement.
{"formula": "Bi2Cu2ScO4Se2", "space_group": "I4/mmm", "property": "electric field gradients and quadrupole couplings", "method": {"name": "r²SCAN+rVV10", "program": "dft", "known_error": "In our tests on 74 crystals, 83 quadrupole couplings of various elements lay typically 10% from the measured ones, and within 25% four times in five, though small ones can be far off."}, "notes": ["The gradients are for atoms at rest. Vzz is the tensor's principal value of largest size. A coupling is the size of eQVzz/h, for the isotope's tabulated quadrupole moment Q (Stone, IAEA, INDC(NDS)-0833, 2021, and for Bi arXiv:2503.19488). The gradients are calculated with harder PAW data than usual, which can change the gradients at elements other than Bi by about a tenth.", "Spin–orbit coupling is left out, which can move the gradients at and beside Bi. In our tests it moved some heavy elements' by next to nothing, and Bi's in Bi₂Se₃ by over half.", "The remaining notes are on the crystal's structure and ground state.", "r²SCAN binds monovalent Cu in oxides too weakly against divalent Cu and the metal, by about 0.1 eV for each Cu atom in our test against measurement. So it makes Cu₂O unstable against CuO and Cu, though the real one is stable."], "caution": "Some of these results are doubtful; see the notes after them.", "values": {"sites": {"Bi": {"Vzz_1e21_V_per_m2": -27.8, "asymmetry": 0.0, "Vzz_axis": "along c", "isotope": "209Bi", "quadrupole_coupling_size_MHz": 283, "highest_NQR_line_MHz": 47.2}, "Cu": {"Vzz_1e21_V_per_m2": 1.7, "asymmetry": 0.0, "isotope": "63Cu", "quadrupole_coupling_size_MHz": 9.06, "highest_NQR_line_MHz": 4.53}, "Sc": {"Vzz_1e21_V_per_m2": 0.18, "asymmetry": 0.0, "isotope": "45Sc", "quadrupole_coupling_size_MHz": 0.982, "highest_NQR_line_MHz": 0.21}, "O": {"Vzz_1e21_V_per_m2": -4.6, "asymmetry": 0.99, "isotope": "17O", "quadrupole_coupling_size_MHz": 2.85, "highest_NQR_line_MHz": 0.754}, "Se": {"Vzz_1e21_V_per_m2": -3.49, "asymmetry": 0.0}}}, "structure": {"cell": {"a": 3.767, "c": 24.535}, "sites": [["Bi", "4e", 0, 0, 0.4014], ["Cu", "4d", 0, 0.5, 0.25], ["Sc", "2a", 0, 0, 0], ["O", "8g", 0, 0.5, 0.0517], ["Se", "4e", 0, 0, 0.1873]], "relaxed_in": "r²SCAN+rVV10", "starting_structure": "a calculated one from the Alexandria database"}, "ground_state": {"method": "r²SCAN+rVV10", "program": "dft", "energy_above_hull_meV_per_atom": 8, "magnetic_order": "none"}, "notes_on_the_results": {"notes": ["By Löwdin's projections, Bi's p orbital along the axis of Vzz holds 0.70 electrons, and the two across it 0.56 each on average. These counts move charge from anions to cations, so they compare only between sites with like neighbours, and to about 0.03 electron. In our tests an imbalance of under 0.2 electron followed the gradient poorly.", "At Cu, Sc, O and Se, a coarser mesh of k-points may change the gradient by up to a quarter, or by 0.04 × 10²¹ V/m² where it is small.", "Where the asymmetry is near 1, Vzz's sign and axis say little.", "The remaining notes are on the crystal's structure and ground state.", "The ground state's Fermi level lies about 0.3 eV below a gap of about 0.9 eV, with 1 hole between them for every 11 atoms."]}, "run_times": {"this_property": ["r²SCAN+rVV10 single point with electric field gradients (11 atoms, 1,152 k-points, 800 eV cutoff): 41 s on 16 vCPUs (AMD EPYC).", "r²SCAN+rVV10 single point with electric field gradients (11 atoms, 484 k-points, 800 eV cutoff): 75 s on 4 vCPUs (AMD EPYC).", "r²SCAN+rVV10 single point (11 atoms, 484 k-points): 36 s on 4 vCPUs (AMD EPYC).", "Together these used 18 vCPU-minutes."]}}